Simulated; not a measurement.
{"formula": "LiLaW2O8", "space_group": "P-1", "property": "Bader charges", "method": {"name": "r²SCAN, with Bader's analysis of the density", "program": "our DFT code", "known_error": "In our tests on over 100 crystals, our DFT code's and VASP's mean charges of an element differed by 0.01 e in the median, and by about 0.3 e at most, in perchlorates, where our DFT code's match a calculation with all the electrons."}, "notes": ["Sites are numbered by element in the order of the structure's list, and are given only where an element's atoms differ by 0.05 e or more.", "A Bader charge is not an oxidation state: in a salt it's usually smaller, and in an alloy it also counts how the atoms share the space.", "Our own script averages the atoms' charges, and gives any maximum of the density on a bond between two like atoms of a non-metal or metalloid to those atoms.", "The values leave out spin–orbit coupling.", "The remaining notes are on the crystal's structure and ground state.", "In a wide-gap oxide of Ti, V, Nb, Ta, Mo or W, the gap in r²SCAN is typically 0 to 15% below the measured edge of absorption, by our tests."], "structure": {"cell": {"a": 7.134, "b": 7.401, "c": 7.599, "alpha": 114.19, "beta": 115.54, "gamma": 91.03}, "sites": [["Li", "2i", 0.2549, 0.1711, 0.0014], ["La", "2i", 0.1834, 0.7868, 0.4579], ["W", "2i", 0.2554, 0.7931, 0.0237], ["W", "2i", 0.3575, 0.4014, 0.7175], ["O", "2i", 0.0385, 0.802, 0.0847], ["O", "2i", 0.1404, 0.493, 0.8049], ["O", "2i", 0.1823, 0.1487, 0.5711], ["O", "2i", 0.1808, 0.8658, 0.8102], ["O", "2i", 0.2945, 0.4875, 0.5204], ["O", "2i", 0.3854, 0.6691, 0.2534], ["O", "2i", 0.4417, 0.0305, 0.2446], ["O", "2i", 0.485, 0.3277, 0.013]], "relaxed_in": "r²SCAN", "starting_structure": "a calculated one from the Materials Project"}, "values": {"mean_charges_e": {"Li": 0.91, "La": 2.31, "W": 3.08, "O": -1.17}, "charges_of_unlike_sites_e": {"O1": -1.15, "O2": -1.23, "O3": -1.16, "O4": -1.14, "O5": -1.05, "O6": -1.21, "O7": -1.14, "O8": -1.31}, "mean_basin_volumes_Å3": {"Li": 3.6, "La": 18.0, "W": 9.1, "O": 15.1}}, "ground_state": {"method": "r²SCAN", "program": "our DFT code", "energy_above_hull_meV_per_atom": 0, "magnetic_order": "none"}, "run_times": {"this_property": ["Our DFT code, r²SCAN single point with Bader charges (24 atoms, 144 k-points): 22 s on 16 vCPUs (Intel Xeon)."]}}